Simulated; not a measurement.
{"formula": "SbP2O7", "space_group": "P2_1/c", "property": "Mössbauer parameters", "of": {"nucleus": "121Sb"}, "method": {"name": "r²SCAN", "program": "dft", "known_error": "In our tests its isomer shifts missed 16 measured ones by 0.5 mm/s on average, and its quadrupole couplings missed 83 measured ones of various elements, three of them Sb's, by 10% in the median."}, "notes": ["The parameters are for atoms at rest. Velocities are for the γ ray of 37.13 keV. The coupling is eQVzz, for the ground level's tabulated quadrupole moment Q of −543 mb (Stone, IAEA, INDC(NDS)-0833, 2021).", "The hyperfine field rests on the calculated magnetic order, leaves out its orbital and dipolar parts, and isn't given as a value. At Sb in Pd₂MnSb it was 15% too large (Phys. Rev. C 13, OSTI 7362589).", "The isomer shift is against InSb, from the density at the nucleus by a straight line that is fitted to the measured shifts of 16 sites. In our tests that line put InSb itself at +0.47 mm/s, and not at zero. How well it ranks similar crystals hasn't been tested.", "Spin–orbit coupling is left out, which can move the gradients at and beside Sb. In our tests it moved some heavy elements' by next to nothing, and Bi's in Bi₂Se₃ by over half.", "The gradients are those of the magnetic state, whose order, uneven filling of the orbitals or slight distortion can give a site a gradient or an asymmetry that the structure's symmetry forbids.", "The remaining notes are on the crystal's structure and ground state.", "A crystal with this formula and space group has been made, but this one began from another, predicted structure, and needn't have the same arrangement of atoms.", "r²SCAN can choose the wrong magnetic order, or give one to a crystal that really has none."], "caution": "The crystal's structure or ground state is in some doubt; see the notes after the results.", "values": {"sites": {"Sb": {"isomer_shift_mm_per_s": -3.25, "quadrupole_coupling_mm_per_s": -1.51, "Vzz_1e21_V_per_m2": 3.44, "asymmetry": 0.4, "Vzz_axis": "at 48° to its shortest bond (to O)", "contact_hyperfine_field_T": null}}}, "structure": {"cell": {"a": 7.23, "b": 8.466, "c": 9.836, "beta": 110.45}, "sites": [["Sb", "4e", 0.2303, 0.0042, 0.2474], ["P", "4e", 0.1798, 0.7029, 0.4436], ["P", "4e", 0.4095, 0.238, 0.5425], ["O", "4e", 0.0574, 0.58, 0.3368], ["O", "4e", 0.1333, 0.6271, 0.8909], ["O", "4e", 0.1716, 0.6888, 0.5956], ["O", "4e", 0.2848, 0.1455, 0.09], ["O", "4e", 0.2983, 0.199, 0.3829], ["O", "4e", 0.3987, 0.663, 0.4507], ["O", "4e", 0.4735, 0.0929, 0.6379]], "relaxed_in": "r²SCAN", "starting_structure": "a calculated one from the Materials Project"}, "ground_state": {"method": "r²SCAN", "program": "dft", "energy_above_hull_meV_per_atom": 73, "magnetic_order": "antiferromagnetic"}, "notes_on_the_results": {"notes": ["At Sb the calculation gives a contact hyperfine field of size 670.3 T.", "By Löwdin's projections, Sb's valence shell holds 1.46 s and 1.56 p electrons, of which the p orbital along the axis of Vzz holds 0.50 electrons, and the two across it 0.53 each on average. These counts move charge from anions to cations, so they compare only between sites with like neighbours, and to about 0.03 electron. In our tests an imbalance of under 0.2 electron followed the gradient poorly. In a few test crystals an s electron was worth about −19 mm/s of shift, and a p electron +1.", "The remaining notes are on the crystal's structure and ground state.", "The crystal lies 73 meV per atom above another structure of this formula, one from the Materials Project in space group Pna2_1.", "In r²SCAN, a gap as narrow as this crystal's is often half the real one, or less.", "By the formula's charges, its Sb has a partly filled s shell, so in the real crystal those ions may split into two valences, and have no moments. In our tests the lowest forms of BaBiO₃, SrBiO₃ and BiO₂ had two Bi sites and no moments."]}, "run_times": {"this_property": ["r²SCAN single point with electric field gradients (40 atoms, 72 k-points, spin-polarised): 2.7 min on 16 vCPUs (Intel Xeon).", "r²SCAN single point (40 atoms, 72 k-points, spin-polarised): 1.9 min on 16 vCPUs (Intel Xeon).", "Together these used 74 vCPU-minutes."]}}